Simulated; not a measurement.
{"formula": "V6IrSn", "space_group": "Pm-3", "property": "orbital make-up of the electronic states", "method": {"name": "r²SCAN, with Löwdin's projections of the states", "program": "our DFT code", "known_error": "In our tests on 61 crystals, our DFT code and VASP agreed within 0.05 eV on a centre and 1 point on a share nine times in ten, but another choice of orbitals often changes a share by 10 to 60% of itself, and typically moves a centre by 0.1 eV, or by 0.3 for an early metal's d and 0.7 for a metal's p."}, "notes": ["Our DFT code projects the states on free atoms' orbitals, made orthogonal by Löwdin's method, and our own script averages over energy, so counts and shares are approximate.", "A shell's centre is the mean energy of the middle 80% of its filled states, over all its element's atoms, and its marks are the means around their 10% and 90% points. Its count includes its share of the bonds, so a formally empty shell has one too.", "Energies are from the Fermi level, and states are counted down to −12 eV, or −17 for V 3d, Sn 5s and Sn 5p. A shell may have gaps between its marks, so its centre is a mean and needn't be a level. Weight in a distant band can pull a mark far out, and the centre too.", "Densities of states are of both spins, and are converged to about 5%, except beside narrow peaks and in dips. Those at the Fermi level are averaged over about 0.1 eV, so beside a steep edge they take in its tail.", "The rest of the states lies in shells that aren't named, such as most elements' outer s, or in no orbital, as between the atoms. Most metals' empty p shells aren't projected on, so their neighbours' counts and shares take in part of that weight.", "These states are calculated without spin–orbit coupling, which would split Ir 5d and Sn 5p."], "structure": {"cell": {"a": 4.842}, "sites": [["V", "6f", 0.2383, 0, 0.5], ["Ir", "1a", 0, 0, 0], ["Sn", "1b", 0.5, 0.5, 0.5]], "relaxed_in": "r²SCAN", "starting_structure": "a calculated one, made by putting other elements into a structure from the Materials Project or the Crystallography Open Database and relaxing it with the learned potential PET-OMat"}, "values": {"filled_shells": {"V 3d": {"electrons_per_atom": 4.0, "centre_eV": -1.72, "lower_mark_eV": -4.2, "upper_mark_eV": -0.4}, "Ir 5d": {"electrons_per_atom": 7.8, "centre_eV": -3.86, "lower_mark_eV": -4.7, "upper_mark_eV": -2.0}, "Sn 5s": {"electrons_per_atom": 1.3, "centre_eV": -8.95, "lower_mark_eV": -9.7, "upper_mark_eV": -5.3}, "Sn 5p": {"electrons_per_atom": 3.2, "centre_eV": -3.82, "lower_mark_eV": -5.6, "upper_mark_eV": -1.9}}, "states_at_the_fermi_level_per_eV_per_atom": 0.9, "mean_states_per_eV_per_atom_in_ranges_from_the_fermi_level": {"−1.5 to 0 eV": 1.2, "−0.3 to 0 eV": 0.97, "0 to 0.3 eV": 0.97, "0 to 1.5 eV": 0.95}, "shares_at_the_fermi_level_percent": {"V 3d": 80, "Ir 5d": 5, "Sn 5p": 2, "the rest": 13}, "states_at_the_fermi_level_per_eV_per_atom_of_its_element": {"V 3d": 0.97, "Ir 5d": 0.37, "Sn 5s": 0.027, "Sn 5p": 0.11}}, "ground_state": {"method": "r²SCAN", "program": "our DFT code", "energy_above_hull_meV_per_atom": 68, "magnetic_order": "none"}, "notes_on_the_results": {"notes": ["Within 1.5 eV of the Fermi level the density of states, per eV and atom and averaged over about 0.1 eV, is highest (1.82) at −1.20 eV. It stays above half of that from −2.18 to −0.68 eV, which reaches beyond those 1.5 eV. Within 1.5 eV of the Fermi level it is lowest (0.44) at +0.85 eV."]}, "run_times": {"this_property": ["Our DFT code, r²SCAN single point with density of states (8 atoms, 8×8×8 k-mesh, 14×14×14 k-mesh for the density of states): 31 s on 4 vCPUs (AMD EPYC)."]}}